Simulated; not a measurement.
{"formula": "La2Rh3CuAs4", "space_group": "P-4m2", "property": "phonon-limited electrical resistivity", "method": {"name": "An attempt at harmonic phonons and their coupling to the electrons by linear response in r²SCAN, without spin–orbit coupling", "program": "dft", "known_error": "In our tests, several metals that have been made had an imaginary phonon in PBEsol, and of the 48 that didn't, three had one in r²SCAN."}, "values": {"resistivity_300K_microohm_cm": null}, "structure": {"cell": {"a": 4.367, "c": 9.778}, "sites": [["La", "2g", 0, 0.5, 0.2514], ["Rh", "1a", 0, 0, 0], ["Rh", "2g", 0, 0.5, 0.6147], ["Cu", "1b", 0.5, 0.5, 0], ["As", "1c", 0.5, 0.5, 0.5], ["As", "1d", 0, 0, 0.5], ["As", "2g", 0, 0.5, 0.8686]], "relaxed_in": "r²SCAN", "starting_structure": "a calculated one from the Alexandria database"}, "ground_state": {"method": "r²SCAN", "program": "dft", "energy_above_hull_meV_per_atom": 26, "magnetic_order": "none"}, "notes_on_the_results": {"notes": ["No value is given. In r²SCAN it has an imaginary harmonic phonon, of 2.8i meV at q = (0.5, 0, 0) in the reciprocal axes of the cell that is given. The crystal may distort, or be held by its atoms' own motion, or the functional may be wrong. A mode this small can also come from too few k-points. In that phonon, Rh has 74% of the atoms' mean square displacement and As 25%. That displacement is 100% in the plane of a and b. Of the mean square motion between Rh and its nearest neighbours (As), 10% is along the bonds and the rest across them."]}, "run_times": {"this_property": ["r²SCAN single point, 2 runs (10 atoms): 12 s (64 k-points) and 47 s (486 k-points) on 4 vCPUs (Intel Xeon).", "r²SCAN relaxation (10 atoms, 196 k-points, 4 steps): 38 s on 4 vCPUs (Intel Xeon).", "r²SCAN DFPT electron–phonon coupling with its ground state, Boltzmann resistivity and Eliashberg equations, stopped early after an imaginary phonon (10 atoms, 216 k-points, 8-point q-mesh): 4.6 min on 60 vCPUs (Intel Xeon).", "Together these used 4.7 vCPU-hours."]}}